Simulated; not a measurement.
{"formula": "Tl3AsS4", "space_group": "Pnma", "property": "relaxed structure and ground state", "method": {"name": "MS2", "program": "VASP 6.6.1", "in_general": "The crystal is relaxed with density functional theory in VASP, a plane-wave PAW code, using MS2, a meta-GGA functional, with spin. DFT starts from a learned potential's guess (PET-MAD or PET-OMat) where that lies near the starting structure, and from the starting structure too where the guess goes far. A few collinear magnetic orders are tried wherever a moment survives, and the relaxation keeps the starting symmetry unless such an order lowers it. All this is at 0 K, for perfectly ordered crystals, without zero-point energy, spin–orbit coupling, a Hubbard U or long-range dispersion forces. VASP gives the energies, forces and stresses, and our own optimiser moves the atoms and the cell, with the stress corrected for the finite cutoff. In our tests, runs on one structure settled in states up to 0.17 eV per atom apart, and volumes were up to 8% too small.", "caveats": ["Spin–orbit coupling, which is left out, may narrow this gap. In our tests on 202 insulators with thallium, pooled over methods from PBE and r²SCAN to hybrids and G₀W₀, it took 0.15 eV off the gap in the median, and up to 1.0."]}, "structure": {"cell": {"a": 9.023, "b": 10.829, "c": 9.135}, "sites": [["Tl", "4c", 0.1045, 0.25, 0.1094], ["Tl", "8d", 0.0653, 0.5503, 0.3041], ["As", "4c", 0.2184, 0.25, 0.527], ["S", "4c", 0.1935, 0.25, 0.7644], ["S", "4c", 0.4983, 0.25, 0.066], ["S", "8d", 0.1592, 0.5871, 0.9645]], "relaxed_in": "MS2", "starting_structure": "a measured one from the Crystallography Open Database", "before_relaxation": {"space_group": "Pnma", "cell": {"a": 8.894, "b": 10.855, "c": 9.079}, "sites": [["Tl", "4c", 0.1163, 0.25, 0.1094], ["Tl", "8d", 0.0612, 0.5494, 0.3042], ["As", "4c", 0.2193, 0.25, 0.5256], ["S", "4c", 0.194, 0.25, 0.7662], ["S", "4c", 0.496, 0.25, 0.068], ["S", "8d", 0.1557, 0.5869, 0.9646]]}}, "values": {"volume_Å3_per_atom": 27.9, "density_g_per_cm3": 6.07, "formation_energy_eV_per_atom": -0.311, "band_gap_eV": 1.89, "least_direct_gap_eV": 1.93, "magnetic_order": "none"}, "measured": ["Measured at an unlisted temperature: a = 8.894 Å, b = 10.855 Å and c = 9.079 Å (Wilson et al., American Mineralogist 78, 1096, 1993; COD 9001566). The relaxed volume is 1.8% larger. In the measured cell, the relaxed fractional coordinates put every atom within 0.11 Å of its measured place."], "notes_on_the_results": {"notes": ["Relaxed Tl₃AsS₄: space group Pnma, 32 atoms in the primitive cell, 27.90 Å³ per atom, 6.07 g/cm³", "Neighbours: Tl1 has 5 S at 3.04 to 3.57 Å and 2 Tl at 3.72 Å [2 more S at 3.91 Å]. Tl2 has 7 S at 3.09 to 3.51 Å and 1 Tl at 3.72 Å. As has 4 S (3 at 2.16 and 1 at 2.18 Å) [AsS₄ tetrahedron]. S1 has 1 As at 2.18 Å and 5 Tl (2 at 3.09, 2 at 3.24 and 1 at 3.25 Å). S2 has 1 As at 2.16 Å and 6 Tl at 3.12 to 3.57 Å. S3 has 1 As at 2.16 Å and 4 Tl at 3.04 to 3.51 Å. The shortest Tl–As distance is 3.69 Å.", "Formation energy: −0.311 eV per atom, from hcp Tl (space group P6_3/mmc), grey As (space group R-3m) and orthorhombic S₈ (space group Fddd).", "Magnetism: no moments survive from a start with parallel spins.", "Band gap (MS2): 1.89 eV, indirect, from the zone-boundary point k = (0, 0, 0.5) to a point near k = (0, 0.22, 0). The least direct gap is 1.93 eV, at a point near k = (0, 0, 0.17). Spin–orbit coupling, which is left out, may narrow this gap. In our tests on 202 insulators with thallium, pooled over methods from PBE and r²SCAN to hybrids and G₀W₀, it took 0.15 eV off the gap in the median, and up to 1.0. Here k is in the reciprocal axes of the conventional cell."]}, "run_times": {"this_calculation": ["The learned potential PET-MAD, first guess at the structure, which DFT may not use (32 atoms): 12 s on 4 vCPUs (Intel Xeon).", "VASP, MS2 single point (32 atoms, 8 k-points, spin-polarised, light settings): 9.9 min on 16 vCPUs (AMD EPYC).", "The learned potential PET-OMat, finite-difference Hessian to precondition DFT's relaxation, 2 runs (32 atoms): 10 to 16 s each on 4 vCPUs (AMD EPYC).", "VASP, MS2 relaxation, 2 runs (32 atoms): 23 min (36 k-points, 3 steps) and 29 min (8 k-points, 6 steps) on 16 vCPUs.", "VASP, MS2 single point with band energies (32 atoms, 3×3×3 k-mesh, bands at 87 k-points): 57 min on 16 vCPUs (Intel Xeon).", "Together these used 32 vCPU-hours."]}}